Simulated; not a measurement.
{"formula": "MnSe", "space_group": "F-43m", "property": "surface energy and band edges", "of": {"face": "(1 0 0)", "termination": "half a plane of Mn, with Se at 1.46 Å beneath it as cut"}, "method": {"name": "r²SCAN on a slab, with HSE06 for the band edges that are marked so", "program": "dft", "known_error": "Magnets with a gap are untested, and on ten faces of other crystals ionisation energies were on average 0.8 eV too low in r²SCAN and 0.4 eV off in HSE06, and up to 1.7 and 1.1 too low."}, "notes": ["The slab was started in the crystal's magnetic order, and no other was tried at the face.", "The band edges are the crystal's own, and leave out the face's states in the gap.", "The moments are sizes, for each element's outermost atoms, however deep those lie. Each is within a sphere whose radius is about 0.4 of its atom's shortest bond, so a change in that bond at the face changes the value by that alone.", "The cut leaves half of one plane on each side, and a face that ends in a whole plane can have very different values.", "The cut breaks 11.8 Mn–Se (2.53 Å) bonds per nm², for the two new faces together.", "The slab's atoms weren't shaken in DFT, so any distortion that orders the orbitals at the face may have been missed. In our tests with a U on six faces whose ions have a choice of orbitals, shaking lowered two surface energies, by 12 and 23%.", "The slab is bare and stoichiometric. A learned potential (PET-OMat) chose its cut and starting positions, from which r²SCAN relaxed it, with its middle held. A reconstruction may have been missed.", "The remaining notes are on the crystal's structure and ground state.", "r²SCAN can choose the wrong magnetic order, or give one to a crystal that really has none."], "caution": "Some of these results are doubtful; see the notes after them.", "structure": {"cell": {"a": 5.841}, "sites": [["Mn", "4a", 0, 0, 0], ["Se", "4c", 0.25, 0.25, 0.25]], "relaxed_in": "r²SCAN", "starting_structure": "a measured one from the Crystallography Open Database", "slab": {"atoms": 32, "thickness_A": 23.5, "surface_cell": {"a": 5.83, "b": 5.83, "gamma": 90.0}}}, "values": {"surface_energy_J_per_m2": 0.69, "ionisation_energy_eV": 7.26, "electron_affinity_eV": 5.07, "ionisation_energy_hse06_eV": 8.02, "electron_affinity_hse06_eV": 4.75, "gap_at_face_eV": 1.18, "filled_surface_states_above_valence_top_eV": 1.02, "tensile_surface_stress_averaged_over_directions_N_per_m": -1.0, "outer_atoms_move_out_from_slab_middle_A": {"Mn": -2.53}, "moment_within_spheres_of_topmost_atoms_μB": {"Mn": 4.07}, "their_moment_within_spheres_in_the_crystal_μB": {"Mn": 4.25}}, "ground_state": {"method": "r²SCAN", "program": "dft", "energy_above_hull_meV_per_atom": 0, "magnetic_order": "antiferromagnetic"}, "notes_on_the_results": {"notes": ["Relaxing forms new Mn–Se bonds of 2.73 Å in place of severed ones.", "It moves Mn atoms by up to 2.5 Å, so the values are of a face that has rearranged, and may no longer end as it was cut.", "The remaining notes are on the crystal's structure and ground state.", "In its magnetic order, a distortion strains the crystal by up to 0.4%, which is averaged out in the structure that is given.", "Without a U, the gap in r²SCAN of a compound with moments on an open d shell can be several times too narrow."]}, "run_times": {"this_property": ["The learned potential PET-OMat, first guess at the structure, which DFT may not use (8 atoms): 10 s on 4 vCPUs (AMD EPYC).", "The learned potential PET-OMat, screening and relaxations of candidate slabs, 4 runs (at most 96 atoms): from 35 s (1 face) to 2.0 min (7 faces) on 16 vCPUs, summing to 4.7 min.", "r²SCAN relaxation in a fixed cell, 4 runs (9 k-points, spin-polarised, cell with vacuum): from 21 s (24 atoms, 4 steps) to 40 s (32 atoms, 4 steps) on 16 vCPUs (AMD EPYC), summing to 2.1 min.", "r²SCAN single point, 14 runs (spin-polarised): from 11 s (8 atoms, 108 k-points) to 13 min (96 atoms, 21 k-points, cell with vacuum) on 16 vCPUs (AMD EPYC), summing to 39 min.", "r²SCAN single point, 4 runs (spin-polarised): from 16 s (8 atoms, 54 k-points) to 24 s (24 atoms, 4 k-points, cell with vacuum) on 4 vCPUs (AMD EPYC), summing to 83 s.", "r²SCAN single point with band energies, 2 runs (spin-polarised, cell with vacuum): 68 s (40 atoms, 9 k-points, bands at 20 k-points) and 2.0 min (32 atoms, 16 k-points, bands at 38 k-points) on 16 vCPUs (AMD EPYC).", "r²SCAN single point with band energies (8 atoms, 32 k-points, bands at 1 k-point, spin-polarised): 8 s on 4 vCPUs (AMD EPYC).", "HSE06 single point with band energies (8 atoms, 32 k-points, bands at 3 k-points, spin-polarised): 40 s on 16 vCPUs (AMD EPYC).", "HSE06 single point, 2 runs (24 atoms, spin-polarised, cell with vacuum): 56 s (4 k-points) and 90 s (9 k-points) on 16 vCPUs (AMD EPYC).", "Together these used 14 vCPU-hours.", "These runs were for 5 cuts of its faces together."]}}